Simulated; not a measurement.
{"formula": "Tm5NiPb3", "space_group": "P6_3/mcm", "property": "electric field gradients and quadrupole couplings", "method": {"name": "r²SCAN", "program": "our DFT code", "known_error": "In our tests on 74 crystals, 83 quadrupole couplings of various elements lay typically 10% from the measured ones, and within 25% four times in five, though small ones can be far off."}, "notes": ["The gradients are for atoms at rest. Vzz is the tensor's principal value of largest size. A coupling is the size of eQVzz/h, for the isotope's tabulated quadrupole moment Q (Stone, IAEA, INDC(NDS)-0833, 2021). A site's number counts its element's sites in the structure's order.", "Spin–orbit coupling is left out, which can move the gradients at and beside Pb. In our tests it moved some heavy elements' by next to nothing, and Bi's in Bi₂Se₃ by over half.", "The gradient at Ni is less sure than the known error says. In our repeats of gradients over 0.3 × 10²¹ V/m² that passed our other checks, our DFT code's and VASP's sizes differed by over a quarter at 17 of 48 sites of Ni and 12 of 44 of Ir, against 4% of all others.", "We haven't compared a gradient at Pb with measurement, so the known error doesn't cover it.", "In our tests on five metals of lanthanides with 4f in the core, each relaxed in both codes, our DFT code's and VASP's gradients at atoms other than the lanthanide and Pt differed by up to a quarter, and small ones and their asymmetries by more.", "Any hyperfine field from the 4f moments of Tm is left out.", "The remaining notes are on the crystal's structure and ground state.", "Tm is calculated as trivalent, with its 4f electrons held in the core, so their moment and levels are left out. Its PAW file is pslibrary's, regenerated with an added f projector that was set by agreement with VASP.", "The ground state's values with spin–orbit coupling are our DFT code's without it, plus the changes that VASP finds in r²SCAN, since our DFT code can't add it with our PAW files that hold 4f electrons in the core."], "caution": "Some of these results are doubtful; see the notes after them.", "structure": {"cell": {"a": 8.968, "c": 6.6}, "sites": [["Tm", "4d", "1/3", "2/3", 0], ["Tm", "6g", 0.2357, 0, 0.25], ["Ni", "2b", 0, 0, 0], ["Pb", "6g", 0.5998, 0, 0.25]], "relaxed_in": "r²SCAN", "starting_structure": "a calculated one from the Materials Project"}, "values": {"sites": {"Tm1": {"Vzz_1e21_V_per_m2": null}, "Tm2": {"Vzz_1e21_V_per_m2": null}, "Ni": {"Vzz_1e21_V_per_m2": -2.31, "asymmetry": 0.0, "Vzz_axis": "along c", "isotope": "61Ni", "quadrupole_coupling_size_MHz": 9.07, "highest_NQR_line_MHz": 4.53}, "Pb": {"Vzz_1e21_V_per_m2": 28.9, "asymmetry": 0.31}}}, "ground_state": {"method": "r²SCAN", "program": "our DFT code", "energy_above_hull_meV_per_atom": 8, "magnetic_order_without_4f_moments": "none"}, "notes_on_the_results": {"notes": ["In 10²¹ V/m², Vzz comes out as −2.14 (asymmetry 0.00) at Tm1 and −7.61 (asymmetry 0.91) at Tm2. That isn't given as a value, since the 4f electrons are frozen as a round shell, which leaves out their own gradient.", "By Löwdin's projections, Ni's d orbitals hold 8.91 electrons, and dxy + dx²−y² − (dxz + dyz)/2 − dz² is +0.05, with z along the axis of Vzz. These counts move charge from anions to cations, so they compare only between sites with like neighbours, and to about 0.03 electron. A positive imbalance makes Vzz more positive, but uneven p orbitals, which aren't counted, often outweigh it.", "At Pb, a coarser mesh of k-points may change the gradient by up to a quarter, or by 0.04 × 10²¹ V/m² where it is small.", "Where the asymmetry is near 1, Vzz's sign and axis say little."]}, "run_times": {"this_property": ["Our DFT code, r²SCAN single point with electric field gradients, 2 runs (18 atoms): 19 s (288 k-points) and 24 s (490 k-points) on 16 vCPUs (AMD EPYC).", "Our DFT code, r²SCAN single point (18 atoms, 288 k-points): 33 s on 16 vCPUs (AMD EPYC).", "Together these used 20 vCPU-minutes."]}}